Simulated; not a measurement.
{"formula": "MgHgS2", "space_group": "P-4m2", "property": "infrared spectrum", "method": {"name": "r²SCAN, from the harmonic vibrations at Γ and the Born charges", "program": "dft", "known_error": "In our tests of r²SCAN on 200 measured infrared and Raman lines of 41 crystals, half of the frequencies were within 1.6% and nine in ten within 7%, soft ones worst, but no intensity was compared with a measurement."}, "notes": ["By symmetry, the optical modes are A1, seen in Raman spectra alone; and 2B2 + 3E, seen in both Raman and infrared spectra.", "Only a few kinds of bond are examined in naming a mode's motion, so it may also stretch others.", "The lines are at their harmonic, transverse frequencies. Stability away from Γ wasn't calculated. Intensities are areas, averaged over directions and for a mole of the formula as it's written. A relative one has the largest as 100, and is null where symmetry forbids the line. Brackets give the direction of the field that is absorbed. Only the main shares of the kinetic energy are given.", "The values leave out spin–orbit coupling.", "The remaining notes are on the crystal's structure and ground state.", "The gap in r²SCAN is typically 20 to 30% too narrow, by our tests."], "caution": "Some of these results are doubtful; see the notes after them.", "values": {"infrared_active_lines": 5, "strongest_line_cm-1": 223, "its_intensity_km_per_mol": 494, "total_intensity_km_per_mol": 1477, "highest_polar_longitudinal_frequency_cm-1": 382, "lines": [{"frequency_cm-1": 53, "symmetry": "E (⊥ c)", "relative_intensity": 9, "raman_active": true, "kinetic_energy": "S 42%, Mg 33%, Hg 25%"}, {"frequency_cm-1": 156, "symmetry": "B2 (∥ c)", "relative_intensity": 20, "raman_active": true, "kinetic_energy": "S 55%, Hg 30%", "motion": "stretches Hg–S"}, {"frequency_cm-1": 223, "symmetry": "E (⊥ c)", "relative_intensity": 100, "raman_active": true, "kinetic_energy": "S 89%", "motion": "stretches Hg–S"}, {"frequency_cm-1": 279, "symmetry": "A1", "relative_intensity": null, "raman_active": true, "kinetic_energy": "S 100%", "motion": "stretches Hg–S"}, {"frequency_cm-1": 310, "symmetry": "B2 (∥ c)", "relative_intensity": 83, "raman_active": true, "kinetic_energy": "Mg 77%, S 23%", "motion": "stretches Mg–S"}, {"frequency_cm-1": 347, "symmetry": "E (⊥ c)", "relative_intensity": 87, "raman_active": true, "kinetic_energy": "Mg 53%, S 47%", "motion": "stretches Mg–S"}]}, "structure": {"cell": {"a": 4.121, "c": 5.711}, "sites": [["Mg", "1a", 0, 0, 0], ["Hg", "1c", 0.5, 0.5, 0.5], ["S", "2g", 0, 0.5, 0.233]], "relaxed_in": "r²SCAN", "starting_structure": "a calculated one, made by putting other elements into a structure from the Materials Project or the Crystallography Open Database and relaxing it with the learned potential PET-OMat"}, "ground_state": {"method": "r²SCAN", "program": "dft", "energy_above_hull_meV_per_atom": 37, "magnetic_order": "none"}, "notes_on_the_results": {"notes": ["The second strongest line, at 347 cm⁻¹, is 87% as strong as the strongest, so a small error could make them change places.", "The Born charges, as means over directions and each element's atoms, are 1.95 for Mg, 2.52 for Hg and −2.24 for S."]}, "run_times": {"this_property": ["r²SCAN DFPT Γ-point phonons, permittivity and Born charges with their ground state (4 atoms, 150 k-points, 700-point k-mesh for the density and further k-points of its own for the field's response): 42 s on 4 vCPUs (AMD EPYC).", "r²SCAN DFPT Γ-point phonons with their ground state (4 atoms, 576 k-points): 13 s on 16 vCPUs (AMD EPYC).", "Together these used 6.3 vCPU-minutes."]}}